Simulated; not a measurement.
{"formula": "LaNi4B", "space_group": "P6/mmm", "property": "plasma frequency and Fermi velocity", "method": {"name": "r²SCAN", "program": "The DFT code and BoltzTraP2 26.3.1", "known_error": "In our tests on 28 metals, its plasma frequencies missed the measured ones by 13% in the median and were mostly too high, most of all in the magnets Fe and FeSn, at 1.7 and 2.6 times the measured."}, "notes": ["BoltzTraP2 interpolated the bands from 126 irreducible k-points. The sums over the Fermi surface are at 300 K, without spin–orbit coupling. The plasma frequency is Drude's, unscreened. All electrons are taken to have one mean free path λ, which isn't calculated. Correlations that make electrons heavier are left out."], "values": {"plasma_frequency_eV": 3.4, "rms_fermi_velocity_1e5_m_per_s": 3.8, "resistivity_times_mean_free_path_1e-16_ohm_m2": 17.1, "lowest_plasma_frequency_eV": 2.32, "highest_plasma_frequency_eV": 4.89, "resistivity_times_mean_free_path_along_best_axis_1e-16_ohm_m2": 8.79, "resistivity_times_mean_free_path_along_worst_axis_1e-16_ohm_m2": 32.4}, "structure": {"cell": {"a": 5.074, "c": 6.931}, "sites": [["La", "1a", 0, 0, 0], ["La", "1b", 0, 0, 0.5], ["Ni", "2c", "1/3", "2/3", 0], ["Ni", "6i", 0.5, 0, 0.2946], ["B", "2d", "1/3", "2/3", 0.5]], "relaxed_in": "r²SCAN", "starting_structure": "a calculated one from the Materials Project"}, "ground_state": {"method": "r²SCAN", "program": "dft", "energy_above_hull_meV_per_atom": 0, "magnetic_order": "none"}, "notes_on_the_results": {"notes": ["The plasma frequency is 2.32 eV in the ab plane and 4.89 along c, with a root mean square of 3.40.", "The resistivity times λ is 32.4 × 10⁻¹⁶ Ω m² in the ab plane and 8.79 along c, with a harmonic mean of 17.1."]}, "run_times": {"this_property": ["r²SCAN single point with band energies (12 atoms, 384 k-points, bands at 48 k-points): 15 s on 4 vCPUs (AMD EPYC).", "r²SCAN single point with band energies, 2 runs (12 atoms, 384 k-points): 8 s (bands at 126 k-points) and 14 s (bands at 320 k-points) on 16 vCPUs (AMD EPYC).", "BoltzTraP2, band interpolation and Boltzmann transport, 2 runs (12 atoms, 8 bands): 5 s (48 irreducible k-points) and 5 s (126 irreducible k-points) on 4 vCPUs (AMD EPYC).", "Together these used 7.5 vCPU-minutes."]}}